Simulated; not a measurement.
{"formula": "ScAlGe", "space_group": "Pnma", "property": "optical response and colour of a metal", "method": {"name": "r²SCAN", "program": "dft", "known_error": "In our tests on 21 metals, its reflectance near 633 nm missed the measured one by 4 percentage points in the median, but by 19 to 28 in copper, TiN and AuAl₂, and in an earlier test by 38 in VN."}, "notes": ["The spectrum is that of independent particles, without local fields or spin–orbit coupling. The free electrons' damping isn't calculated, but taken as 0.1 eV. The transitions between bands are smeared by 0.1 eV, and their lifetimes, which would smooth peaks and dips, are left out.", "A reflectance is a flat surface's at normal incidence, and the colour is that of its mirror reflection in daylight. They and ε are means over polarisations. The film is free-standing and has that mean ε, and the sunlight is AM1.5G. The sphere is far smaller than the wavelength, and a value for a range is a mean over photon energy. The dip is the lowest clear local minimum from 390 to 750 nm, and its place is only rough.", "The lowest plasmon is taken as the first energy at which ε₁ rises through zero with an ε₂ under 2, or under 5 if that zero is sharp. The strongest peak of energy loss can lie far higher. Over 8 eV ε₁ often grazes zero, so the plasmon can be many eV wide, and another zero could have counted. Its energy hasn't been tested against measurement."], "structure": {"cell": {"a": 6.589, "b": 3.931, "c": 8.24}, "sites": [["Sc", "4c", 0.0243, 0.25, 0.1711], ["Al", "4c", 0.1605, 0.25, 0.5729], ["Ge", "4c", 0.2725, 0.25, 0.8754]], "relaxed_in": "r²SCAN", "starting_structure": "a calculated one from the Alexandria database"}, "values": {"unscreened_plasma_energy_of_free_electrons_eV": 3.01, "least_unscreened_plasma_energy_over_polarisations_eV": 2.39, "polarisation_of_plasmon_and_onset": "along c", "lowest_plasmon_eV": 16.02, "interband_onset_eV": null, "reflectance_percent": {"450 nm": 51, "550 nm": 51, "633 nm": 53, "650 nm": 53}, "permittivity_at_633_nm": {"ε1": 0.27, "ε2": 21}, "dip_in_reflectance": {"wavelength_nm": 560, "reflectance_percent": 51}, "interband_ε2": {"0.5 eV": 69, "0.75 eV": 48, "1 eV": 42, "1.25 eV": 32, "1.5 eV": 28, "2 eV": 20, "3 eV": 18, "5 eV": 12}, "colour_CIELAB": {"L*": 77, "a*": 1, "b*": 0, "C*": 1}, "sunlight_absorbed_by_an_opaque_piece_percent": 43, "daylight_through_a_10_nm_film_percent": 24, "width_of_hyperbolic_range_eV": 0.0, "absorption_of_a_small_sphere_in_water_um2_per_um3": {"400 to 700 nm": 12, "700 to 1350 nm": 4.7}, "mean_interband_ε2_from_800_to_2500_nm": 41}, "ground_state": {"method": "r²SCAN", "program": "dft", "energy_above_hull_meV_per_atom": 52, "magnetic_order": "none"}, "notes_on_the_results": {"notes": ["The free electrons' plasma energy is 3.01 eV (2.4 along a, 3.0 along b and 3.6 along c). The plasmon is given for light polarised along c, where the crystal conducts best. With the transitions between bands, the lowest plasmon lies at 16.02 eV, where that polarisation's ε₁ rises through zero and ε₂, with the free electrons' part, is 0.13.", "For light polarised along c, the ε₂ of the transitions between bands is already over 1 at 0.3 eV, the lowest energy that is looked at, so no onset is given. A clear window, in which it stays under 1 just above the plasmon, is looked for only where the plasmon lies under 5 eV.", "At 633 nm, by axis, ε is 7.1 + 17i along a, 0.91 + 14i along b and −7.2 + 32i along c. Depending on the polarisation, it reflects 46% along a, 47% along b and 65% along c, a contrast of 19 points.", "The absorption of a small sphere of it in water has no strong, clear peak between 0.5 and 5 eV, but rises to 43 μm² per μm³ by 5 eV. The sphere's plasmon needs ε₁ near −3.5 and a small ε₂.", "From 0.41 eV to 3.62 eV, ε₁ is negative for one polarisation and positive for another, and that is the widest of several such stretches. But to count as hyperbolic it has to be larger in size than ε₂ in both, and no such range is 0.05 eV wide. Within that stretch it comes nearest at 2.16 eV, where ε is 9.5 + 17i along a, 5.1 + 13i along b and −9.4 + 24i along c.", "The remaining notes are on the crystal's structure and ground state.", "The crystal lies 52 meV per atom above another structure of this formula, one from the Materials Project in space group Cmcm."]}, "run_times": {"this_property": ["r²SCAN single point with independent-particle optics (12 atoms, 280 k-points, 140-point k-mesh for the optics, 140 bands, k·p interpolation between the k-points): 1.9 min on 4 vCPUs (Intel Xeon)."]}}